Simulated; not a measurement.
{"formula": "TaRu7", "space_group": "P-6m2", "property": "relaxed structure and formation energy", "method": {"name": "r²SCAN", "program": "dft", "known_error": "On alloys and other crystals with few anions or none in our tests, it missed measured formation enthalpies by 0.05 eV per atom and volumes by 1.5% on average. Its competing phases and elements may have used one too. Put on one zero, their energies agreed within 0.13 meV per atom in nine of ten, but about one magnetic run in fifty ended in another state."}, "notes": ["A learned potential took the relaxation's first steps, and DFT finished it. No distortion of lower symmetry was looked for, except any that an order of spins or orbitals brings, so the crystal may be unstable against one.", "The values with spin–orbit coupling rest on a further run, with no atom moved. All the others leave it out.", "The hull is built from a list of measured and predicted phases of these elements, in the same method. Most of those were relaxed by a learned potential and then loosely by DFT, which in a few left the potential's cell as it was.", "In our tests the cohesive energies of 22 transition metals missed by 0.4 eV per atom on average, and a compound carries its elements' errors in proportion.", "The states at the Fermi level are averaged over about 0.1 eV.", "A label such as Ru1 counts that element's sites, in the structure's order.", "The formation energy is relative to bcc Ta and hcp Ru.", "Our list of phases has no other structure of this formula, so none was compared."], "structure": {"cell": {"a": 5.467, "c": 4.331}, "sites": [["Ta", "1a", 0, 0, 0], ["Ru", "1d", "1/3", "2/3", 0.5], ["Ru", "3j", 0.4965, 0.5035, 0], ["Ru", "3k", 0.8284, 0.1716, 0.5]], "relaxed_in": "r²SCAN", "before_relaxation": {"source": "an ordered model of a disordered alloy, made by putting other elements into a structure from the Materials Project or the Crystallography Open Database and relaxing it with the learned potential PET-OMat", "space_group": "P-6m2", "cell": {"a": 5.504, "c": 4.354}, "sites": [["Ta", "1a", 0, 0, 0], ["Ru", "1d", "1/3", "2/3", 0.5], ["Ru", "3j", 0.496, 0.504, 0], ["Ru", "3k", 0.8295, 0.1705, 0.5]]}}, "values": {"formation_energy_eV_per_atom": -0.095, "energy_above_hull_meV_per_atom": 39, "cohesive_energy_eV_per_atom": 6.6, "band_gap_eV": 0.0, "states_at_fermi_level_per_eV_per_atom": 1.02, "unenhanced_sommerfeld_coefficient_mJ_per_K2_per_mol_of_atoms": 2.4, "density_g_per_cm3": 13.16, "volume_Å3_per_atom": 14.01, "magnetic_order": "none", "formation_energy_with_spin_orbit_eV_per_atom": -0.098, "band_gap_with_spin_orbit_eV": 0.0, "states_at_fermi_level_with_spin_orbit_per_eV_per_atom": 1.01, "dimensions_of_bonding": 3, "is_polar": false, "nearest_neighbours_Å": {"Ru–Ru": 2.65, "Ta–Ru": 2.71}, "neighbours": {"Ta": "12 Ru (6 at 2.71 and 6 at 2.73 Å) [anticuboctahedron]", "Ru1": "12 Ru (6 at 2.66 and 6 at 2.73 Å) [anticuboctahedron]", "Ru2": "10 Ru (2 at 2.66, 6 at 2.68 and 2 at 2.79 Å) and 2 Ta at 2.73 Å [anticuboctahedron]", "Ru3": "10 Ru at 2.65 to 2.81 Å and 2 Ta at 2.71 Å [anticuboctahedron]"}, "lowest_mixture_of_other_formulas": [{"formula": "Ru", "share_of_atoms": 0.667}, {"formula": "Ta3Ru5", "space_group": "Pbam", "share_of_atoms": 0.333, "formation_energy_eV_per_atom": -0.401, "structure_is_by_analogy": true}], "energy_above_that_mixture_meV_per_atom": 39}, "notes_on_the_results": {"notes": ["No lower state came from starting with parallel or opposed spins."]}, "run_times": {"relaxation_and_ground_state": ["The learned potential PET-MAD, first guess at the structure, which DFT may not use (8 atoms): 11 s on 4 vCPUs (Intel Xeon).", "r²SCAN single point, 16 runs (8 atoms): from 7 s (392 k-points, light settings) to 27 s (392 k-points, spin-polarised, light settings) on 4 vCPUs (AMD EPYC), summing to 4.3 min.", "r²SCAN single point, 2 runs (16 atoms, spin-polarised, light settings): 10 s (196 k-points) and 16 s (192 k-points) on 16 vCPUs (AMD EPYC).", "r²SCAN relaxation (8 atoms, 441 k-points, 5 steps): 18 s on 4 vCPUs (AMD EPYC).", "r²SCAN single point with band energies (8 atoms, 441 k-points, bands at 166 k-points): 16 s on 4 vCPUs (AMD EPYC).", "r²SCAN single point with density of states (8 atoms, 189 k-points, 1,512-point k-mesh for the density of states): 10 s on 4 vCPUs (AMD EPYC).", "r²SCAN+SOC single point with density of states (8 atoms, 189 k-points, 1,512-point k-mesh for the density of states): 11 s on 16 vCPUs (AMD EPYC).", "Together these used 31 vCPU-minutes."]}}